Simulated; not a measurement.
{"material": "amorphous B₂O₃ on 4H-SiC", "family": "amorphous insulators on GaN and silicon carbide", "design": {"channel": "4H-SiC", "host": "B", "guest": null, "share": 0.1, "nitrogen": 0}, "what": "one cell of amorphous B₂O₃", "formula": "B52O78", "method": "Quenched from the melt with the learned potential PET-MAD, which also gave the vibrations, and relaxed with its cell in r²SCAN (our DFT code). The gap with vibrations is from one snapshot, so its difference from the gap at rest is noisy. A gap is at Γ. It passes over one filled level for every 20 anions, and up to as many empty ones that are spread over fewer than ten atoms. The optical permittivity is from r²SCAN in VASP.", "check_against_measurements": {"summary": "Barriers for holes were compared with 18 photoemission values from three groups, mostly of simple oxides on GaN. A change of insulator within one group's values was 0.63 eV off, against 1.03 eV for predicting no change, but among the metal oxides alone it was hardly better than predicting no change. Barriers for electrons failed the same check (1.6 eV off, no better than no change), and oxynitrides, the interface's own dipole and the other properties are unchecked.", "properties": {"barrier for holes": {"bar": "missed, with an error in a change of 0.63 eV, where 0.5 was allowed and predicting no change gives 1.03", "least_change_taken_as_resolved": "0.65 eV"}}, "failed": {"barrier for electrons": "an error in a change of 1.63 eV, against a bar of 0.50 and 1.60 for predicting no change"}}, "known_limit": "Against 12 measured cases on GaN and SiC, ten of this method's conduction edges were within about 0.8 eV, as often high as low. MgO's was about 3 eV too low, and that of an oxide of Al and Ti 1.5 eV too high. So a change in the barrier for electrons between insulators was no better than predicting none.", "caveats": ["By our own rule, a cell is partly crystallised if its cations' strongest Bragg peak is over half a perfect crystal's. Glassy ones have 0.15 to 0.4 of it, and some lie between.", "The hybrid's gaps of these glasses can miss those of real films by about 2 eV either way. Silica's is 9.9 eV against a measured 8.9 (Afanas'ev and Stesmans, 2000), and MgO's barriers on GaN are 2.3 eV for holes and 0.1 for electrons, against a measured 1.2 and 2.8 (Supardan and colleagues, 2019)."], "quench_ps": 14.7, "partly_crystallised": false, "density_g_cm3": 1.624, "optical_permittivity_zz": 1.928, "gap_ev": {"r2scan": 6.705, "hse06": 7.76, "dielectric_dependent_pbe0": 11.205, "dielectric_dependent_pbe0_with_vibrations": 10.764}, "cations": {"B": {"anions_around": 3.0, "median_bond_angstrom": 1.365}}, "largest_force_left_ev_angstrom": 0.044, "structure_from_learned_potential": {"lattice_angstrom": [[12.285, 0.0, 0.0], [0.0, 12.285, 0.0], [0.0, 0.0, 12.285]], "sites_fractional": [["B", 0.4893, 0.966, 0.0192], ["B", 0.3832, 0.2442, 0.9992], ["B", 0.6369, 0.1758, 0.6862], ["O", 0.4459, 0.4865, 0.5], ["O", 0.013, 0.3394, 0.5053], ["B", 0.0716, 0.2268, 0.1388], ["B", 0.0226, 0.896, 0.3669], ["B", 0.9731, 0.9199, 0.6112], ["O", 0.3201, 0.2731, 0.6359], ["O", 0.3763, 0.2323, 0.4583], ["O", 0.8199, 0.7759, 0.7745], ["B", 0.2068, 0.9394, 0.4275], ["O", 0.8284, 0.4801, 0.8784], ["O", 0.6313, 0.384, 0.0456], ["O", 0.5829, 0.3848, 0.5866], ["O", 0.6493, 0.5376, 0.8269], ["O", 0.5624, 0.5038, 0.185], ["B", 0.6717, 0.5608, 0.385], ["B", 0.6192, 0.8556, 0.9063], ["O", 0.8425, 0.2874, 0.4358], ["B", 0.2482, 0.2891, 0.7212], ["O", 0.8536, 0.1461, 0.967], ["O", 0.3035, 0.5087, 0.7853], ["O", 0.9767, 0.8295, 0.6744], ["O", 0.7542, 0.5574, 0.3119], ["B", 0.8081, 0.192, 0.3932], ["O", 0.8958, 0.6027, 0.1953], ["O", 0.9592, 0.9876, 0.3809], ["O", 0.6864, 0.7692, 0.9164], ["B", 0.1992, 0.481, 0.7573], ["O", 0.2002, 0.4581, 0.0778], ["O", 0.6073, 0.9114, 0.8092], ["O", 0.1974, 0.0424, 0.4748], ["B", 0.2964, 0.2672, 0.5281], ["O", 0.0766, 0.5896, 0.1474], ["O", 0.6764, 0.2232, 0.9515], ["B", 0.9004, 0.7341, 0.4154], ["O", 0.2773, 0.232, 0.2916], ["O", 0.4709, 0.6031, 0.8045], ["B", 0.9038, 0.3246, 0.5199], ["B", 0.9713, 0.5757, 0.1173], ["O", 0.5213, 0.043, 0.0928], ["B", 0.1621, 0.522, 0.1612], ["B", 0.5466, 0.3499, 0.6866], ["O", 0.1761, 0.182, 0.1233], ["O", 0.7281, 0.3775, 0.7548], ["O", 0.0697, 0.974, 0.5981], ["B", 0.794, 0.5614, 0.2093], ["B", 0.6889, 0.7577, 0.4257], ["B", 0.8838, 0.2284, 0.0362], ["O", 0.2399, 0.211, 0.7977], ["B", 0.5423, 0.5186, 0.7973], ["B", 0.9158, 0.7502, 0.7232], ["B", 0.1932, 0.5492, 0.363], ["O", 0.6274, 0.4676, 0.4242], ["B", 0.3597, 0.1934, 0.3549], ["O", 0.0913, 0.5808, 0.3927], ["O", 0.2139, 0.5166, 0.2588], ["B", 0.7746, 0.3188, 0.673], ["O", 0.3115, 0.8613, 0.6425], ["O", 0.3029, 0.0312, 0.8161], ["O", 0.7971, 0.772, 0.4063], ["O", 0.3906, 0.4562, 0.1194], ["B", 0.8842, 0.011, 0.4609], ["O", 0.289, 0.8708, 0.4512], ["B", 0.5216, 0.1508, 0.1176], ["O", 0.9888, 0.2295, 0.0701], ["B", 0.7493, 0.1413, 0.9271], ["B", 0.5256, 0.8788, 0.4624], ["O", 0.7214, 0.0536, 0.8672], ["B", 0.781, 0.7349, 0.8711], ["B", 0.0937, 0.2656, 0.5169], ["O", 0.9843, 0.7932, 0.3712], ["O", 0.6096, 0.1898, 0.1766], ["O", 0.74, 0.5217, 0.1207], ["B", 0.3824, 0.509, 0.4108], ["O", 0.7368, 0.2155, 0.655], ["O", 0.4482, 0.2279, 0.0879], ["O", 0.5643, 0.8869, 0.9967], ["O", 0.7579, 0.1977, 0.2938], ["B", 0.7365, 0.468, 0.819], ["O", 0.2801, 0.5475, 0.4334], ["O", 0.6378, 0.6589, 0.4274], ["O", 0.1796, 0.3766, 0.7254], ["O", 0.3882, 0.9651, 0.9755], ["O", 0.81, 0.3064, 0.0657], ["B", 0.328, 0.7995, 0.7332], ["B", 0.3519, 0.8502, 0.5404], ["O", 0.3888, 0.1722, 0.9149], ["O", 0.8594, 0.3599, 0.6154], ["B", 0.5119, 0.0565, 0.3586], ["B", 0.302, 0.4143, 0.0678], ["B", 0.6501, 0.0117, 0.7913], ["O", 0.3141, 0.3307, 0.9959], ["O", 0.9285, 0.6445, 0.4751], ["O", 0.6176, 0.0734, 0.3329], ["B", 0.6423, 0.4691, 0.117], ["B", 0.8695, 0.5607, 0.9443], ["O", 0.4581, 0.8168, 0.5252], ["O", 0.6234, 0.066, 0.6993], ["O", 0.3465, 0.8434, 0.8335], ["O", 0.1148, 0.5528, 0.7671], ["O", 0.1962, 0.2951, 0.4889], ["O", 0.818, 0.0976, 0.451], ["O", 0.4822, 0.9753, 0.4261], ["O", 0.0844, 0.2665, 0.2458], ["O", 0.6297, 0.8509, 0.438], ["B", 0.3115, 0.1391, 0.8425], ["B", 0.6611, 0.1518, 0.2663], ["O", 0.9548, 0.6467, 0.7253], ["O", 0.8816, 0.9501, 0.5554], ["B", 0.19, 0.2245, 0.2284], ["O", 0.4214, 0.4885, 0.3095], ["O", 0.55, 0.2404, 0.7068], ["B", 0.3632, 0.601, 0.7728], ["O", 0.0691, 0.1634, 0.5587], ["B", 0.0475, 0.5949, 0.6904], ["B", 0.7061, 0.3052, 0.0229], ["B", 0.3477, 0.9468, 0.8735], ["B", 0.1115, 0.0618, 0.5434], ["O", 0.1325, 0.9071, 0.3514], ["O", 0.843, 0.6669, 0.9333], ["O", 0.5074, 0.4187, 0.7632], ["O", 0.0763, 0.5816, 0.5838], ["O", 0.3184, 0.6895, 0.724], ["B", 0.4547, 0.4806, 0.2048], ["O", 0.4316, 0.1206, 0.3128], ["B", 0.0331, 0.603, 0.4842], ["O", 0.9464, 0.5319, 0.0186], ["B", 0.5508, 0.4491, 0.503]]}, "structure_after_r2scan": {"lattice_angstrom": [[12.49, 0.76, -0.072], [0.76, 13.108, -0.346], [-0.072, -0.346, 11.357]], "sites_fractional": [["B", 0.4507, 0.991, 0.0052], ["B", 0.3865, 0.2511, 0.9725], ["B", 0.6313, 0.1938, 0.682], ["O", 0.479, 0.536, 0.4679], ["O", 0.0386, 0.2732, 0.5342], ["B", 0.0465, 0.1983, 0.1937], ["B", 0.0573, 0.8558, 0.3775], ["B", 0.9769, 0.897, 0.6424], ["O", 0.2898, 0.3294, 0.6297], ["O", 0.3681, 0.2557, 0.4523], ["O", 0.7943, 0.7803, 0.7698], ["B", 0.2359, 0.8749, 0.4713], ["O", 0.8179, 0.4904, 0.8443], ["O", 0.6461, 0.3884, 0.0272], ["O", 0.5744, 0.3854, 0.5413], ["O", 0.6339, 0.5464, 0.8008], ["O", 0.5676, 0.5043, 0.1789], ["B", 0.7037, 0.5836, 0.4033], ["B", 0.5861, 0.8779, 0.8771], ["O", 0.8811, 0.2275, 0.4382], ["B", 0.2301, 0.3274, 0.7303], ["O", 0.8422, 0.1154, 0.0095], ["O", 0.2959, 0.5388, 0.8015], ["O", 0.9656, 0.8166, 0.7083], ["O", 0.7689, 0.5515, 0.3119], ["B", 0.8226, 0.1533, 0.3936], ["O", 0.8964, 0.5941, 0.1828], ["O", 0.0068, 0.9531, 0.4035], ["O", 0.6435, 0.7858, 0.8953], ["B", 0.1933, 0.5147, 0.7878], ["O", 0.2185, 0.4915, 0.0394], ["O", 0.6059, 0.9406, 0.7902], ["O", 0.212, 0.9705, 0.5259], ["B", 0.2902, 0.26, 0.5363], ["O", 0.0697, 0.6012, 0.1184], ["O", 0.6937, 0.2244, 0.9348], ["B", 0.917, 0.7364, 0.384], ["O", 0.2788, 0.2448, 0.267], ["O", 0.4546, 0.6185, 0.7969], ["B", 0.9291, 0.2698, 0.5336], ["B", 0.9679, 0.5819, 0.0903], ["O", 0.5141, 0.0511, 0.0716], ["B", 0.1716, 0.5558, 0.1279], ["B", 0.5421, 0.3671, 0.6517], ["O", 0.1126, 0.2655, 0.1476], ["O", 0.7143, 0.3827, 0.7327], ["O", 0.0741, 0.9339, 0.6483], ["B", 0.8009, 0.5571, 0.1996], ["B", 0.7118, 0.7731, 0.4039], ["B", 0.8669, 0.194, 0.0852], ["O", 0.2165, 0.2344, 0.7737], ["B", 0.5281, 0.5344, 0.774], ["B", 0.8961, 0.748, 0.7312], ["B", 0.2092, 0.5709, 0.3446], ["O", 0.6707, 0.5096, 0.4699], ["B", 0.3559, 0.2048, 0.3451], ["O", 0.105, 0.5791, 0.3806], ["O", 0.2315, 0.5718, 0.2275], ["B", 0.7745, 0.3052, 0.6701], ["O", 0.3821, 0.8434, 0.6949], ["O", 0.2499, 0.0629, 0.8222], ["O", 0.8139, 0.7783, 0.3652], ["O", 0.4101, 0.4654, 0.0783], ["B", 0.9134, 0.9823, 0.4655], ["O", 0.3326, 0.8203, 0.4911], ["B", 0.5227, 0.1515, 0.102], ["O", 0.9503, 0.1737, 0.1618], ["B", 0.7545, 0.1295, 0.9356], ["B", 0.5473, 0.8931, 0.4578], ["O", 0.7279, 0.0481, 0.869], ["B", 0.7422, 0.7415, 0.8595], ["B", 0.1112, 0.1888, 0.5466], ["O", 0.9995, 0.7799, 0.3362], ["O", 0.6066, 0.1753, 0.1742], ["O", 0.7426, 0.52, 0.1073], ["B", 0.3979, 0.5195, 0.391], ["O", 0.7346, 0.2126, 0.6556], ["O", 0.4607, 0.2343, 0.0605], ["O", 0.4993, 0.9045, 0.9483], ["O", 0.748, 0.1796, 0.3077], ["B", 0.7231, 0.4751, 0.7918], ["O", 0.295, 0.5591, 0.4213], ["O", 0.673, 0.6849, 0.4327], ["O", 0.1762, 0.414, 0.7789], ["O", 0.3415, 0.0123, 0.9976], ["O", 0.8071, 0.2884, 0.0859], ["B", 0.3147, 0.8165, 0.7782], ["B", 0.4069, 0.8366, 0.5786], ["O", 0.3749, 0.1774, 0.8848], ["O", 0.8716, 0.3188, 0.6257], ["B", 0.5056, 0.0593, 0.3601], ["B", 0.3166, 0.4328, 0.0351], ["B", 0.6493, 0.0298, 0.7868], ["O", 0.3192, 0.3403, 0.9735], ["O", 0.9411, 0.6599, 0.4609], ["O", 0.608, 0.0826, 0.3512], ["B", 0.6515, 0.4714, 0.1058], ["B", 0.8476, 0.5704, 0.9153], ["O", 0.5106, 0.8431, 0.5476], ["O", 0.6131, 0.0962, 0.7041], ["O", 0.2759, 0.8869, 0.8641], ["O", 0.1053, 0.587, 0.7869], ["O", 0.2169, 0.191, 0.5217], ["O", 0.8384, 0.0559, 0.4289], ["O", 0.483, 0.9769, 0.4177], ["O", 0.1139, 0.1576, 0.2837], ["O", 0.6453, 0.8634, 0.4082], ["B", 0.2805, 0.1603, 0.8271], ["B", 0.6532, 0.1438, 0.2772], ["O", 0.9323, 0.6463, 0.7193], ["O", 0.8967, 0.9335, 0.5665], ["B", 0.1803, 0.2242, 0.2371], ["O", 0.419, 0.4629, 0.2866], ["O", 0.5454, 0.2672, 0.6826], ["B", 0.3443, 0.6258, 0.7917], ["O", 0.0739, 0.1033, 0.5875], ["B", 0.0359, 0.6028, 0.6961], ["B", 0.7159, 0.3014, 0.0161], ["B", 0.2899, 0.9862, 0.8933], ["B", 0.1201, 0.0039, 0.586], ["O", 0.1657, 0.8314, 0.3951], ["O", 0.7909, 0.6651, 0.9241], ["O", 0.4973, 0.4452, 0.7265], ["O", 0.0724, 0.5733, 0.5844], ["O", 0.2863, 0.7192, 0.782], ["B", 0.4643, 0.4765, 0.1811], ["O", 0.4217, 0.1202, 0.3096], ["B", 0.0406, 0.6042, 0.4756], ["O", 0.9398, 0.5513, 0.9798], ["B", 0.5743, 0.4781, 0.4915]]}, "run_times": ["r²SCAN and HSE06 on the channel's crystal in our DFT code (8 atoms): 8 s on 16 vCPUs (Intel Xeon).", "melt, quench and vibrations of the glass with PET-MAD, 6 runs (130 atoms): 1,594 to 1,760 s each on 4 vCPUs (Intel Xeon).", "r²SCAN relaxation of the glass in our DFT code, 6 runs (130 atoms): 505 to 1,236 s each on 16 vCPUs (AMD EPYC, Intel Xeon).", "levels of the glass in our DFT code, once with HSE06 and twice with dielectric-dependent PBE0, 6 runs (130 atoms): 222 to 370 s each on 16 vCPUs (AMD EPYC, Intel Xeon).", "melt and quench of the insulator on the channel with PET-MAD, 10 runs (305 atoms): 872 to 2,175 s each on 16 vCPUs (AMD EPYC, Intel Xeon).", "r²SCAN relaxation of the stack in our DFT code, 10 runs (401 atoms): 221 to 956 s each on 16 vCPUs (AMD EPYC, Intel Xeon)."]}